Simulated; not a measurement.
{"formula": "RhZnIn2", "space_group": "P6_3/mmc", "property": "optical response and colour of a metal", "method": {"name": "r²SCAN", "program": "dft", "known_error": "In our tests on 21 metals, its reflectance near 633 nm missed the measured one by 4 percentage points in the median, but by 19 to 28 in copper, TiN and AuAl₂, and in an earlier test by 38 in VN."}, "notes": ["The spectrum is that of independent particles, without local fields or spin–orbit coupling. The free electrons' damping isn't calculated, but taken as 0.1 eV. The transitions between bands are smeared by 0.1 eV, and their lifetimes, which would smooth peaks and dips, are left out.", "A reflectance is a flat surface's at normal incidence, and the colour is that of its mirror reflection in daylight. They and ε are means over polarisations. The film is free-standing and has that mean ε, and the sunlight is AM1.5G. The sphere is far smaller than the wavelength, and a value for a range is a mean over photon energy.", "The lowest plasmon is taken as the first energy at which ε₁ rises through zero with an ε₂ under 2, or under 5 if that zero is sharp. The strongest peak of energy loss can lie far higher. Over 8 eV ε₁ often grazes zero, so the plasmon can be many eV wide, and another zero could have counted. Its energy hasn't been tested against measurement."], "structure": {"cell": {"a": 4.425, "c": 8.624}, "sites": [["Rh", "2c", "1/3", "2/3", 0.25], ["Zn", "2b", 0, 0, 0.25], ["In", "4f", "1/3", "2/3", 0.5817]], "relaxed_in": "r²SCAN", "starting_structure": "a calculated one from the Alexandria database"}, "values": {"unscreened_plasma_energy_of_free_electrons_eV": 5.14, "least_unscreened_plasma_energy_over_polarisations_eV": 3.8, "polarisation_of_plasmon_and_onset": "across c", "lowest_plasmon_eV": 12.9, "interband_onset_eV": null, "reflectance_percent": {"450 nm": 48, "550 nm": 52, "633 nm": 50, "650 nm": 49}, "permittivity_at_633_nm": {"ε1": 7.2, "ε2": 18}, "interband_ε2": {"0.5 eV": 12, "0.75 eV": 26, "1 eV": 18, "1.25 eV": 15, "1.5 eV": 13, "2 eV": 18, "3 eV": 13, "5 eV": 11}, "colour_CIELAB": {"L*": 77, "a*": -3, "b*": 3, "C*": 4}, "sunlight_absorbed_by_an_opaque_piece_percent": 46, "daylight_through_a_10_nm_film_percent": 23, "width_of_hyperbolic_range_eV": 0.0, "absorption_of_a_small_sphere_in_water_um2_per_um3": {"400 to 700 nm": 15, "700 to 1350 nm": 6.6}, "mean_interband_ε2_from_800_to_2500_nm": 18}, "ground_state": {"method": "r²SCAN", "program": "dft", "energy_above_hull_meV_per_atom": 60, "magnetic_order": "none"}, "notes_on_the_results": {"notes": ["The free electrons' plasma energy is 5.14 eV (5.7 across c and 3.8 along c). The plasmon is given for light polarised across c, where the crystal conducts best. That polarisation's ε₁ first rises through zero at 1.57 eV, but with an ε₂ of 14 that is too damped to count as a plasmon. The lowest zero that is sharp, or has little loss, is the plasmon at 12.90 eV.", "Up to 8 eV, the mean ε₂ of the transitions between bands has local peaks of 26 at 0.8 eV, 20 at 2.2 eV and 20 at 4.2 eV. For light polarised across c, the ε₂ of the transitions between bands is already over 1 at 0.3 eV, the lowest energy that is looked at, so no onset is given. A clear window, in which it stays under 1 just above the plasmon, is looked for only where the plasmon lies under 5 eV.", "At 633 nm, depending on the polarisation, it reflects 51% across c and 47% along c, a contrast of 4 points.", "Between 0.5 and 5 eV, a small sphere of it in water absorbs with its most prominent peak at 3.56 eV, where its cross-section for each volume is 27 μm² per μm³ and ε is 2.3 + 10i for the polarisation that absorbs most. By 5 eV that cross-section has risen further, to 42. The sphere's plasmon needs ε₁ near −3.5 and a small ε₂.", "From 0.74 eV to 1.57 eV, ε₁ is negative for one polarisation and positive for another, and that is the widest of several such stretches. But to count as hyperbolic it has to be larger in size than ε₂ in both, and no such range is 0.05 eV wide. Within that stretch it comes nearest at 0.89 eV, where ε is −30 + 31i across c and 10 + 12i along c."]}, "run_times": {"this_property": ["r²SCAN single point with independent-particle optics (8 atoms, 500 k-points, 110 bands, k·p interpolation between the k-points): 47 s on 4 vCPUs (AMD EPYC)."]}}